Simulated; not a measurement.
{"formula": "Sc4Ag2In5", "space_group": "P2/m", "property": "magnetic ground state among collinear orders", "method": {"name": "r²SCAN", "program": "dft", "known_error": "On metals with no moment on V to Ni or in an f shell in our tests, it told rightly whether a magnet has a net moment or is an antiferromagnet in 4 of 7, gave moments to 7 of 18 that have no magnetic order, and made weak magnets' moments several times too large. Its competing phases and elements may have used any of our builds. Put on one zero, their energies agreed within 0.13 meV per atom in nine of ten, but about one magnetic run in fifty ended in another state."}, "notes": ["The moments are spins alone, and a site's is that within a sphere whose radius is about 0.4 of its atom's shortest bond.", "A label such as Sc1 counts that element's sites, in the structure's order."], "caution": "Some of these results are doubtful; see the notes after them.", "structure": {"cell": {"a": 7.555, "b": 3.279, "c": 9.744, "beta": 94.7}, "sites": [["Sc", "2m", 0.2373, 0, 0.5604], ["Sc", "2m", 0.3264, 0, 0.1182], ["Ag", "2n", 0.4331, 0.5, 0.3657], ["In", "1b", 0, 0.5, 0], ["In", "2n", 0.0575, 0.5, 0.3109], ["In", "2n", 0.3246, 0.5, 0.8408]], "relaxed_in": "r²SCAN", "starting_structure": "a calculated one from the Alexandria database"}, "values": {"magnetic_order": "antiferromagnetic", "kind_of_order_is_decided_in_this_method": false, "net_moment_μB_per_formula_unit": 0.0, "site_moments_μB": {"Sc1": [0.03, -0.03], "Sc2": [0.15, -0.15]}, "list_of_orders": [{"order": "the ground state's order (spins opposed in all of the Sc2–Sc2 pairs at 7.68 Å)", "energy_meV_per_magnetic_atom": -1.1}, {"order": "parallel spins (0.1 μB on Sc)", "energy_meV_per_magnetic_atom": 0}, {"order": "no moments", "energy_meV_per_magnetic_atom": 2.1}]}, "ground_state": {"method": "r²SCAN", "program": "dft", "energy_above_hull_meV_per_atom": 45}, "notes_on_the_results": {"notes": ["By their coarse meshes of k-points, the list's energies can be several meV off.", "The magnetic order is undecided, since the lowest states are too close to rank with confidence. One of them has a net moment of 0.3 μB per formula unit, and the values are for another. Spins are parallel out to 7.56 Å, and opposed in all of the Sc2–Sc2 pairs at 7.68 Å and in none at 8.24 Å. The spins form (001) layers 2.3 to 7.4 Å apart, two up and two down. Only some starts reach its moments, and DFT often gives such a metal moments that the real one lacks, so this one's may not be real.", "This is the lowest state found from nine collinear starts. The list's distances and energies, per magnetic atom, are from rougher runs with fewer k-points, on the structure relaxed from parallel spins. With the full k-points, and relaxed only where that promised a gain, this state lies 0.8 meV per magnetic atom below parallel spins. Relaxing this order promised next to no gain, so its structure is the one to which the parallel start relaxed. The atoms that count as magnetic here are half of the Sc."]}}